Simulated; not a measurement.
{"formula": "LaCuHf2N4", "space_group": "Cmcm", "property": "point defect", "of": {"defect": "Mg on Cu's site"}, "method": {"name": "HSE06 supercell at one k-point, with the atoms held where r²SCAN left them after a search in PBEsol, and corrected for its size", "program": "VASP 6.6.1, with our DFT code for the band gap and the permittivities, and pydefect 0.10.1 for the correction"}, "notes": ["Only the nearest neighbours are listed, so longer bonds may be left out.", "A shallow level's depth isn't the hybrid's own, since the model takes its mass and permittivity from the study in r²SCAN."], "caution": "Some of these results are doubtful; see the notes after them.", "structure": {"cell": {"a": 3.302, "b": 10.955, "c": 11.208}, "sites": [["La", "4c", 0, 0.1028, 0.25], ["Cu", "4c", 0, 0.8375, 0.25], ["Hf", "8f", 0, 0.3657, 0.0556], ["N", "4a", 0, 0, 0], ["N", "4c", 0, 0.4417, 0.25], ["N", "8f", 0, 0.2634, 0.6051]], "relaxed_in": "r²SCAN", "starting_structure": "a calculated one from the Alexandria database"}, "values": {"host_band_gap_eV": 1.01, "stable_charges": [1, 0], "further_charges_may_be_stable": true, "transition_levels": [{"charges": "+1/0", "above_valence_band_eV": 1.01, "below_conduction_band_eV": 0.0, "kind": "shallow donor"}]}, "ground_state": {"method": "r²SCAN", "program": "our DFT code", "energy_above_hull_meV_per_atom": 38, "magnetic_order": "none"}, "notes_on_the_results": {"notes": ["Charges from +1 to −1 were calculated, in a supercell of 80 atoms whose images lie 9.9 Å apart. There, at one mean-value k-point, away from Γ, VASP relaxed ten defect structures with PBEsol, and then, with r²SCAN, the best at each charge that the defect held. A relaxation stops, often at its first step in the second functional, once it is predicted to gain under 4 meV more in the first or 8 meV in the second, and that gain is counted. One that runs out of steps may have up to 50 meV left. The size correction (after Kumagai and Oba) uses a static permittivity of 37 to 90 by axis, from our DFT code's perturbation theory with r²SCAN. That functional gives this crystal a direct gap of only 0.50 eV, so the permittivity is a rough one, from a coarse k-mesh that avoids the points of high symmetry.", "VASP then ran HSE06 on two of the defect's structures and on the perfect cell, with the atoms held. Those are the states that were stable in r²SCAN or might become so, and the hybrid hasn't tested any other charge. The valence-band top is the perfect cell's highest level, moved by r²SCAN's step from its k-point to the true top, and the gap of 1.0 eV is HSE06's by our DFT code. These values leave out spin–orbit coupling, which hardly changes the ground state's gap.", "As the Fermi level rises through the gap, the defect's charge goes from +1 to 0. (+1/0) is shallow: no deeper state of its electron was found, and a hydrogen-like model with a calculated band mass of 0.78 free-electron masses binds it by under 0.01 eV. No negative state was found to be stable in the gap.", "Counting from the valence-band top, the study from r²SCAN's energies, in the same gap, has (+1/0) shallow, under 0.01 eV from the conduction-band bottom by a hydrogen-like model.", "At a charge of +1, it has 4 N at 1.96 Å, where Cu had 4 N at 1.96 to 2.01 Å.", "In HSE06 some of the charge is in a band at a charge of 0, so that state is left out.", "At a charge of −1 the extra electrons spread widely from each of the search's usual starting structures that settled in PBEsol, whose conduction band lies too low. So four distorted starting structures were relaxed again at a k-point where that band lies 0.35 eV higher. None gave a settled structure with those electrons localised in the gap. A DX centre isn't ruled out.", "These further numbers aren't settled. A state at a charge of 0 isn't counted, since some of the charge is in a band. If it is counted, then by HSE06's own states, at +1 and 0, (+1/0) lies 0.15 eV inside the conduction band. The energy of so spread an electron depends on the cell. At its one k-point, the perfect crystal's lowest empty level lies 0.38 eV above the conduction-band bottom, and the electron gains up to 0.13 eV by exchange with itself.", "The remaining notes are on the crystal's structure and ground state.", "In r²SCAN, a gap as narrow as this crystal's is often half the real one, or less."], "on_the_method": {"known_error": "Twenty donors' levels were 0.13 eV from measured ones on average, but the eight deeper than 0.1 eV were 0.3 off and the worst 1.2."}}, "run_times": {"this_property": ["Our DFT code, r²SCAN single point (16 atoms, 48 k-points): 12 s on 4 vCPUs (AMD EPYC).", "Our DFT code, HSE06 single point with band energies (16 atoms, 96 k-points, bands at 2 k-points): 3.9 min on 16 vCPUs (AMD EPYC).", "Our DFT code, r²SCAN single point with band energies (16 atoms, 96 k-points, bands at 4 k-points): 17 s on 4 vCPUs (AMD EPYC).", "Our DFT code, r²SCAN DFPT permittivity and Born charges with their ground state (16 atoms, 40 k-points): 3.6 min on 16 vCPUs (AMD EPYC).", "Our DFT code, r²SCAN DFPT Γ-point phonons with their ground state (16 atoms, 40 k-points): 23 min on 16 vCPUs (AMD EPYC).", "pydefect, finite-size charge corrections, 10 runs: 2 s each on 4 vCPUs, summing to 20 s.", "Its runs, timed or not, include those on the perfect crystal, and the semilocal search for the defect's structures."]}}